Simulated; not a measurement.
{"formula": "CrSi4O10", "space_group": "P-1", "property": "refractive index and optical absorption", "method": {"name": "r²SCAN+U by independent particles, moved to HSE06's gap, without excitons, local fields, phonons or spin–orbit coupling", "program": "dft", "known_error": "We have no test on magnets, and in our tests on 54 other crystals with direct gaps over 1.2 eV, it missed the refractive index measured below the gap by 3% on average."}, "notes": ["In a magnet one shift for all transitions is crude, and those within an ion's own shell, which colour many such crystals, are missing.", "The onsets share the error of HSE06's gap. In our tests on 44 magnetic insulators of 3d metals, HSE06 missed the measured gap, mostly an edge of absorption, by 0.7 eV on average, and was usually too wide.", "Coordinates of k are in the reciprocal axes of the conventional cell.", "The remaining notes are on the crystal's structure and ground state.", "In our tests on oxides, the gap in r²SCAN with a U missed measured ones by 0.5 eV on average, and was about as often too wide as too narrow.", "r²SCAN+U can choose the wrong magnetic order, or give one to a crystal that really has none."], "caution": "The crystal's structure or ground state is in some doubt; see the notes after the results.", "structure": {"cell": {"a": 7.128, "b": 8.086, "c": 9.506, "alpha": 109, "beta": 102.5, "gamma": 108.19}, "sites": [["Cr", "2i", 0.2195, 0.1769, 0.0865], ["Si", "2i", 0.0985, 0.8991, 0.2625], ["Si", "2i", 0.2709, 0.6011, 0.2513], ["Si", "2i", 0.3318, 0.1194, 0.7721], ["Si", "2i", 0.4737, 0.7994, 0.611], ["O", "2i", 0.0684, 0.9657, 0.1141], ["O", "2i", 0.1039, 0.1105, 0.6863], ["O", "2i", 0.106, 0.6918, 0.2054], ["O", "2i", 0.1519, 0.3742, 0.1317], ["O", "2i", 0.3189, 0.055, 0.4036], ["O", "2i", 0.3236, 0.6352, 0.4352], ["O", "2i", 0.3456, 0.9207, 0.6803], ["O", "2i", 0.3591, 0.1517, 0.9559], ["O", "2i", 0.4451, 0.287, 0.2709], ["O", "2i", 0.4843, 0.6996, 0.2217]], "relaxed_in": "r²SCAN+U (U = 1 eV on Cr)", "starting_structure": "a calculated one from the Alexandria database"}, "values": {"refractive_index_at_long_wavelengths": 1.56, "electronic_permittivity": 2.43, "refractive_index_at_589_nm": 1.58, "refractive_index_at_589_nm_by_polarisation": {"at 38° from a": 1.56, "at 14° from b": 1.58, "at 35° from c": 1.61}, "birefringence_at_long_wavelengths": 0.042, "birefringence_at_589_nm": 0.048, "abbe_number": 35, "onset_of_direct_absorption_at_1_per_μm_eV": 3.75, "onset_above_band_gap_eV": 0.03, "onset_of_direct_absorption_at_10_per_μm_eV": 5.18, "direct_absorption_at_589_nm_per_μm": 0, "efficiency_of_an_ideal_solar_cell_0.5_μm_thick_by_direct_absorption_percent": 0.3}, "ground_state": {"method": "r²SCAN+U", "program": "dft", "energy_above_hull_meV_per_atom": 95, "magnetic_order": "ferromagnetic", "kind_of_order_is_decided_in_this_method": false}, "notes_on_the_results": {"notes": ["Every transition is moved up by 1.68 eV, which makes the least direct gap 3.75 eV, as in HSE06. The band gap in HSE06 is 3.72 eV, and without phonons nothing is absorbed between the two.", "The transition across r²SCAN+U's least direct gap, at the zone-boundary point k = (0, 0.5, 0), is forbidden or nearly so: its Kane energy 2|p|²/m is under 0.01 eV. No transition at that point up to 3.0 eV higher has a mean Kane energy of 1 eV.", "Some polarisation reaches 1 per μm at 3.75 eV, and each has done so by 4.08 eV. But they don't all reach it at once until 5.07 eV.", "Up to 11 eV, the mean ε₂, smoothed by 0.1 eV, has 5 peaks, of which the lowest in energy and the most prominent are 0.24 at 4.0 eV, 1.4 at 6.5 eV, 1.3 at 8.0 eV and 0.92 at 9.7 eV.", "The remaining notes are on the crystal's structure and ground state.", "The magnetic order is undecided, since the lowest states are too close to rank with confidence."]}, "run_times": {"this_property": ["HSE06 single point with band energies (30 atoms, 18 k-points, bands at 6 k-points, spin-polarised): 77 s on 16 vCPUs (AMD EPYC).", "r²SCAN+U single point with independent-particle optics (30 atoms, 100 k-points, 50-point k-mesh for the optics, 198 bands, k·p interpolation between the k-points, spin-polarised): 91 s on 16 vCPUs (AMD EPYC).", "r²SCAN+U single point with independent-particle optics (30 atoms, 100 k-points, 1 k-point for the optics, 54 empty bands, spin-polarised): 73 s on 16 vCPUs (AMD EPYC).", "Together these used 64 vCPU-minutes."]}}